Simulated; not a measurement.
{"formula": "NH4Y(C2O4)(SO4)·H2O", "space_group": "P2_1/c", "property": "spin–orbit splittings at the band edges", "method": {"name": "r²SCAN with spin–orbit coupling", "program": "dft", "known_error": "In our tests on 11 semiconductors with no atom heavier than tellurium, r²SCAN's split-off energies were typically 5% under the measured ones (in Carrier and Wei, arXiv:cond-mat/0403409), while its gaps are usually too narrow, and its spin splittings have had only one test against measurement (Sakano et al., arXiv:1205.3005)."}, "notes": ["The bands, and so the gap, were made self-consistent with spin–orbit coupling, with no atom moved.", "The crystal has an inversion, which with time reversal keeps every level twofold, so no band's spins are split.", "The remaining notes are on the crystal's structure and ground state.", "The gap in r²SCAN+rVV10 is typically 20 to 30% too narrow, by our tests."], "structure": {"cell": {"a": 6.527, "b": 8.508, "c": 14.567, "beta": 113.03}, "sites": [["N", "4e", 0.0379, 0.156, 0.3061], ["H", "4e", 0.0403, 0.0309, 0.9253], ["H", "4e", 0.0349, 0.5932, 0.258], ["H", "4e", 0.0838, 0.6884, 0.1685], ["H", "4e", 0.1139, 0.2489, 0.7896], ["H", "4e", 0.1524, 0.086, 0.3586], ["H", "4e", 0.2771, 0.0277, 0.9242], ["Y", "4e", 0.3309, 0.244, 0.5875], ["C", "4e", 0.365, 0.531, 0.7334], ["C", "4e", 0.4138, 0.036, 0.7793], ["S", "4e", 0.2671, 0.6669, 0.0268], ["O", "4e", 0.0522, 0.7384, 0.963], ["O", "4e", 0.1844, 0.0832, 0.9528], ["O", "4e", 0.2155, 0.0523, 0.1711], ["O", "4e", 0.2558, 0.0051, 0.5062], ["O", "4e", 0.266, 0.1262, 0.7236], ["O", "4e", 0.3134, 0.6939, 0.1329], ["O", "4e", 0.3499, 0.6076, 0.8038], ["O", "4e", 0.3968, 0.5528, 0.3452], ["O", "4e", 0.4461, 0.7392, 1.0032]], "relaxed_in": "r²SCAN+rVV10", "starting_structure": "a calculated one from the Materials Project"}, "values": {"r²SCAN_gap_without_the_coupling_eV": 3.92, "r²SCAN_gap_with_the_coupling_eV": 3.92, "valence_top_at": "Γ", "conduction_bottom_at": "Γ", "valence_spin_splitting_meV": 0, "valence_spin_splitting_coefficient_α_eV_Å": 0, "conduction_spin_splitting_meV": 0, "conduction_spin_splitting_coefficient_α_eV_Å": 0}, "ground_state": {"method": "r²SCAN+rVV10", "program": "dft", "energy_above_hull_meV_per_atom": 12, "magnetic_order": "none"}, "notes_on_the_results": {"notes": ["Without the coupling, neither edge is a threefold level that lies clear of the other bands, so no split-off energy is given."]}, "run_times": {"this_property": ["r²SCAN single point, 2 runs (80 atoms): 9 s (18 k-points) and 20 s (48 k-points) on 16 vCPUs (AMD EPYC).", "r²SCAN single point with band energies, 2 runs (80 atoms, 18 k-points): 13 s (bands at 5 k-points) and 25 s (bands at 42 k-points) on 16 vCPUs (AMD EPYC).", "r²SCAN+SOC single point with band energies (80 atoms, 18 k-points, with a search for the band edges over many further k-points): 50 s on 16 vCPUs (AMD EPYC).", "Together these used 31 vCPU-minutes."]}}